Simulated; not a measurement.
{"step": "Zr(CH3)2* + H* → Zr(CH3)* + CH4*", "face": "D0₂₃-ZrAl₃(110)", "about": "Part of a network of reactions for the thermal atomic layer deposition of ZrAl3 on itself. The slab was cut from the crystal at rev-vdW-DF2's lattice (a = 4.007, c = 17.296 Å), and is 8.6 Å thick, with its lowest 57% of atoms held and Al outermost. In rev-vdW-DF2 it had the lowest surface energy of 26 endings of 5 low-index faces that aren't polar, each in its smallest cell, at chemical potentials midway between those of the film's equilibria with its two neighbouring solids. In rev-vdW-DF2's tests of this slab with Cl, CO and an adatom, a finer k-mesh than the energies' moved an energy of adsorption by up to 0.03 eV (1.9%), a wider cell (where the site was the same) by 0.01 eV (0.7%), and more held layers by 0.05 eV (3.6%), where the percentages are of those energies' mean size. The film is taken to be this form of the crystal, though it may grow in another, or be amorphous.", "method": "Plane-wave PAW DFT in our DFT code. rev-vdW-DF2 made the structures and vibrations, from starts that learned potentials proposed, and r²SCAN+rVV10, optB88-vdW and RPBE are single points on those structures. optB88-vdW is close kin to rev-vdW-DF2, so their agreement shows little, and RPBE has no dispersion, so it binds large fragments too weakly. A star marks what is adsorbed. Each fragment is alone in its cell on a clean face, where a film that grows is crowded and rough. Energies are electronic, with no zero-point energy unless they say so. The slab is Al66Zr18, with its lowest 48 atoms held, in a cell of 1.47 nm² by 27.5 Å, with a dipole correction. Its k-mesh is 2×2 shifted for structures and 3×3 shifted for energies, which are extrapolated from a Gaussian smearing of 0.2 eV. Each energy had a search for lower electronic states. rev-vdW-DF2's also tested for a magnet, and the other methods have spin only where it found one. Wavenumbers are with the slab held still, so by the reduced mass the stretch of a bond to one of its atoms is too low, by up to about half where that atom is much the lighter. Reactants and products are each at their lowest found, and apart, from runs that aren't among those timed here. Atoms count as bonded within 1.22 times the sum of their covalent radii plus 0.1 Å, and hollows of different stacking aren't told apart.", "search": "The learned potential PET-MAD began 36 scans and 80 guesses with the bonds half made, and refined the lowest, which it also tried at 24 other places. Another learned potential climbed from 32 copies of the lowest tops. DFT tried 1 of the lowest paths, and a lower one may exist. Moves between sites and conformers are taken to be faster than the step. One calculator jumped between all these structures, which is the likely cause of any warning on its trajectory's energy.", "known_errors": ["Against 15 barriers of small molecules on Ru, Rh, Ir and NiAl, derived from measurements (three are those of functionals that match molecular beams, one of them RPBE), the mean absolute error was 0.41 eV (46% of the mean size) in rev-vdW-DF2, 0.50 (55%) in r²SCAN+rVV10, 0.35 (39%) in optB88-vdW and 0.16 (18%) in RPBE. On average rev-vdW-DF2 put the 7 from the gas 0.56 eV (77%) too low, the 5 splittings on the surface 0.29 eV (31%) too low and the 3 recombinations 0.28 eV (22%) too high. In rev-vdW-DF2, 29 differences between them of over 0.2 eV (0.87 on average) were 58% off, and 86% had the right sign. So rev-vdW-DF2 missed our pass mark (0.2 eV and 25%, with differences under 50% off and 85% right in sign). RPBE met it. Trends between faces are barely tested. No measured case had a halogen, a precursor or a large ligand, or was on Mo or a silicide.", "In all 26 whole reactions that were checked against tabulated enthalpies (of metal halides, carbonyls and RuO₄), all four methods put the way from the gaseous precursor to the film too far uphill, by a mean 1.6 to 1.9 eV a molecule (47% to 57% of the mean size). Their spread doesn't show this error, and how it's shared among the steps is unknown.", "A random 162 steps were searched again on PET-MAD alone, about three times as hard and from another seed. In rev-vdW-DF2 its top was over 0.1 eV lower (about 14% of a typical barrier) in 24, and that much higher in 11. Only 10 of the lower ones were converged saddles that lead to the products, and those were at most 0.5 eV lower.", "As a test of the program alone, VASP made r²SCAN+rVV10 single points on the same structures for 1099 steps of smaller fragments without spin. Its barriers differed from our DFT code's by a mean 0.004 eV (0.6% of their mean size), and by at most 0.03."], "outcome": "The top is a saddle that was converged on DFT's forces, with a negative curvature along its mode. DFT relaxations from its two sides gave the structures before and after it. Those could stop at 0.05 eV/Å, so either may be a shelf and no true minimum. It's the highest point of a path of several stages, not all of which DFT followed.", "top_above_the_reactants_eV": {"rev-vdW-DF2": 0.88, "r²SCAN+rVV10": 0.95, "optB88-vdW": 0.9, "RPBE": 0.81, "range": "0.14 eV, 16% of their mean size (0.07 eV without RPBE)"}, "reaction_energy_eV": {"rev-vdW-DF2": 0.37, "r²SCAN+rVV10": 0.48, "optB88-vdW": 0.31, "RPBE": -0.1, "range": "0.58 eV, 184% of their mean size (0.17 eV without RPBE)", "signs": "differ, but only by RPBE's"}, "rates": {"about": "By transition-state theory, at kT/h over the highest in free energy of the top and the two sides, with no tunnelling, diffusion or count of equivalent paths. Where two fragments meet, a constant is per site, and is to be multiplied by both coverages. The adsorbate's atoms vibrate harmonically on a rigid slab, with imaginary modes and those under 50 cm⁻¹ raised to that, which understates the entropy of what is loosely bound.", "°C": [200, 300, 400], "forward": {"rev-vdW-DF2_zero_point_change_to_the_top_eV": -0.02, "rev-vdW-DF2_prefactor_over_the_top_at_300_°C_per_s": "4.0e+13", "log10_rate_constant_per_s": {"rev-vdW-DF2": [4.3, 6.0, 7.2], "r²SCAN+rVV10": [3.6, 5.4, 6.7], "optB88-vdW": [4.1, 5.8, 7.0], "RPBE": [5.1, 6.6, 7.7], "range": [1.5, 1.2, 1.0], "range_without_RPBE": [0.7, 0.6, 0.5]}}, "backward": {"rev-vdW-DF2_zero_point_change_to_the_top_eV": -0.11, "rev-vdW-DF2_prefactor_over_the_top_at_300_°C_per_s": "9.1e+08", "log10_rate_constant_per_s": {"rev-vdW-DF2": [4.8, 5.4, 5.9], "r²SCAN+rVV10": [5.2, 5.8, 6.2], "optB88-vdW": [4.0, 4.8, 5.3], "RPBE": [0.5, 1.9, 2.9], "range": [4.7, 3.9, 3.3], "range_without_RPBE": [1.2, 1.0, 0.9]}}}, "in_rev-vdW-DF2": {"apart": {"Zr(CH3)2*": "Zr to 5 Al; C to 1 Al (×2)", "H*": "H to 2 Al", "Zr(CH3)*": "Zr to 5 Al", "CH4*": "no bond to the slab"}, "along_the_path": {"before": {"eV_against_the_top_on_the_structures_mesh": -0.66, "parting_Zr1–C2_Å": 2.26, "forming_C2–H10_Å": 2.67, "bonded": "Zr to 5 Al and 1 Zr; C to 1 Al; H to 1 Al"}, "top": {"eV_against_the_top_on_the_structures_mesh": 0.0, "parting_Zr1–C2_Å": 2.37, "forming_C2–H10_Å": 1.59, "bonded": "Zr to 5 Al; C to 1 Al; H to 1 Al"}, "after": {"eV_against_the_top_on_the_structures_mesh": -0.71, "parting_Zr1–C2_Å": 2.79, "forming_C2–H10_Å": 1.11, "bonded": "Zr to 5 Al; C to 1 Al"}}, "at_the_top": {"bonds_to_the_slab_Å": {"Zr1–Al(s)": [2.74, 2.84, 2.9, 2.9, 2.93], "C6–Al(s)": [2.18], "H10–Al(s)": [1.94]}, "own_bonds_Å": {"Zr1–C2": 2.37, "Zr1–C6": 2.38, "Zr1–H10": 1.97}, "bader_charge_e": -0.26, "bader_charges_e": {"Zr1": 1.2, "C2": -0.34, "C6": -0.74}, "work_function_eV": {"clean": 4.21, "with_it": 3.79}, "largest_move_of_a_slab_atom_Å": 0.39, "wavenumbers_cm-1": "1019i 54 100 103 136 137 148 198 251 312 333 352 359 497 578 632 758 1107 1136 1341 1367 1402 1408 1532 2779 2858 2867 2954 2990 3054", "structure_Å": "Zr1 0.00 0.00 1.24; C2 0.34 1.23 3.23; H3 1.38 0.86 3.32; H4 0.31 2.26 3.62; H5 -0.36 0.61 3.82; C6 0.13 -2.24 2.01; H7 0.24 -3.32 2.22; H8 -0.89 -1.99 2.39; H9 0.90 -1.75 2.65; H10 -0.17 1.86 1.86; Al(s) -0.08 -0.03 -1.50; Al(s) -2.62 0.46 0.09; Al(s) -0.62 2.53 0.10; Al(s) 0.46 -2.55 -0.12; Al(s) 2.46 -0.49 -0.22"}}, "run_times": ["a search for a fragment's poses with the learned potential PET-MAD (93 atoms): 774 s on 16 vCPUs (AMD EPYC).", "a search for a step's saddles with the learned potential PET-MAD (94 atoms): 4,155 s on 16 vCPUs (AMD EPYC).", "rev-vdW-DF2 search for a saddle and its ends in our DFT code, with the learned potential PET-MAD choosing the steps (94 atoms): 446 s on 16 vCPUs (AMD EPYC).", "rev-vdW-DF2 relaxation of a slab in our DFT code (84 atoms): 34 s on 16 vCPUs (Intel Xeon).", "rev-vdW-DF2 single point on a slab in our DFT code, with a search for lower electronic states, 3 runs (84 to 94 atoms): 20 to 343 s each on 16 vCPUs (AMD EPYC).", "r²SCAN+rVV10 single point on a slab in our DFT code, with a search for lower electronic states, 2 runs (84 to 94 atoms): 112 to 125 s each on 16 vCPUs (AMD EPYC).", "optB88-vdW single point on a slab in our DFT code, with a search for lower electronic states, 2 runs (84 to 94 atoms): 45 to 71 s each on 16 vCPUs (AMD EPYC).", "RPBE single point on a slab in our DFT code, with a search for lower electronic states, 2 runs (84 to 94 atoms): 30 to 51 s each on 16 vCPUs (AMD EPYC, Intel Xeon).", "searches for saddles and their ends with a learned potential, and not DFT (94 atoms): 40 s on one shared H100.", "rev-vdW-DF2 force constants of an adsorbate by finite differences in our DFT code, 2 runs (94 atoms): 577 to 1,476 s each on 16 vCPUs (AMD EPYC, Intel Xeon)."]}